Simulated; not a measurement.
{"formula": "NaCu3F7", "space_group": "C2/c", "property": "orbital make-up of the electronic states", "method": {"name": "r²SCAN+U (U = 3 eV on Cu), with Löwdin's projections of the states", "program": "our DFT code", "known_error": "In our tests on eleven compounds of Cr to Ni, VASP's U, which acts on other orbitals than our DFT code's, gave the d states 1 to 9 points more of the valence edge, in one made the lowest empty state another band's, and moved the d states' centre up by up to 0.4 eV and the anion's p down by up to 0.6 in the five where those were compared, while another choice of orbitals often changes a share by 10 to 60% of itself."}, "notes": ["Our DFT code projects the states on free atoms' orbitals, made orthogonal by Löwdin's method, and our own script averages over energy, so counts and shares are approximate.", "A shell's centre is the mean energy of the middle 80% of its filled states, over all its element's atoms, and its marks are the means around their 10% and 90% points. Its count includes its share of the bonds, so a formally empty shell has one too.", "What a shell has below the lowest energy that is counted, as in the 2s bands of N, O and F, is left out, so its count can be short.", "Energies are from the valence-band top, and states are counted down to −12 eV. A shell may have gaps between its marks, so its centre is a mean and needn't be a level. Weight in a distant band can pull a mark far out, and the centre too.", "The U lowers the filled states of the shell that it acts on and raises the empty ones, so these figures depend on its size.", "The shares of the highest filled and the lowest empty state are means over any states that are degenerate with them. Those within 0.3 eV can differ, since a flatter band nearby can outweigh that state.", "The rest of the states lies in shells that aren't named, such as most elements' outer s, or in no orbital, as between the atoms. Most metals' empty p shells aren't projected on, so their neighbours' counts and shares take in part of that weight.", "The remaining notes are on the crystal's structure and ground state.", "In our tests on five chlorides and bromides, the gap in r²SCAN with a U was up to 1.5 eV too narrow. We have tested no fluoride, whose gap may be several eV too narrow.", "r²SCAN+U can choose the wrong magnetic order, or give one to a crystal that really has none."], "caution": "The crystal's structure or ground state is in some doubt; see the notes after the results.", "values": {"filled_shells": {"Cu 3d": {"electrons_per_atom": 9.1, "centre_eV": -2.78, "lower_mark_eV": -5.2, "upper_mark_eV": -0.9}, "F 2p": {"electrons_per_atom": 5.7, "centre_eV": -2.96, "lower_mark_eV": -5.2, "upper_mark_eV": -1.1}}, "shares_within_0.3_eV_of_the_valence_band_top_percent": {"Cu 3d": 54, "F 2p": 44, "the rest": 2}, "shares_within_0.3_eV_of_the_conduction_band_bottom_percent": {"Cu 3d": 77, "F 2p": 19, "the rest": 3}, "shares_of_the_highest_filled_state_percent": {"Cu 3d": 55, "F 2p": 43, "the rest": 2}, "shares_of_the_lowest_empty_state_percent": {"Cu 3d": 79, "F 2p": 17, "the rest": 4}}, "structure": {"cell": {"a": 12.084, "b": 7.282, "c": 6.899, "beta": 120.87}, "sites": [["Na", "4a", 0, 0, 0], ["Cu", "4b", 0, 0.5, 0], ["Cu", "4c", 0.25, 0.25, 0], ["Cu", "4d", 0.25, 0.25, 0.5], ["F", "4e", 0, 0.3907, 0.25], ["F", "8f", 0.0952, 0.292, 0.0003], ["F", "8f", 0.156, 0.0332, 0.3956], ["F", "8f", 0.1699, 0.2997, 0.6788]], "relaxed_in": "r²SCAN+U (U = 3 eV on Cu)", "starting_structure": "a measured one from the Crystallography Open Database"}, "ground_state": {"method": "r²SCAN+U", "program": "our DFT code", "energy_above_hull_meV_per_atom": 4, "magnetic_order": "antiferromagnetic"}, "notes_on_the_results": {"notes": ["The remaining notes are on the crystal's structure and ground state.", "The electrons with a U may settle in several states, and this is the lowest that a search found in this cell."]}, "run_times": {"this_property": ["Our DFT code, r²SCAN+U single point with density of states (22 atoms, 5×5×5 k-mesh, 10×10×10 k-mesh for the density of states, spin-polarised): 4.0 min on 16 vCPUs (AMD EPYC)."]}}